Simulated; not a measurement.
{"formula": "Sr3Zn4Ga2", "space_group": "C2/m", "property": "relaxed structure and formation energy", "method": {"name": "r²SCAN", "program": "dft", "known_error": "On alloys and other crystals with few anions or none in our tests, it missed measured formation enthalpies by 0.05 eV per atom and volumes by 1.5% on average. Its competing phases and elements may have used any of our builds. Put on one zero, their energies agreed within 0.13 meV per atom in nine of ten, but about one magnetic run in fifty ended in another state."}, "notes": ["A learned potential took the relaxation's first steps, and DFT finished it. No distortion of lower symmetry was looked for, except any that an order of spins or orbitals brings, so the crystal may be unstable against one.", "The hull is built from a list of measured and predicted phases of these elements, in the same method. Most of those were relaxed by a learned potential and then loosely by DFT, which in a few left the potential's cell as it was.", "The states at the Fermi level are averaged over about 0.1 eV.", "A label such as Sr1 counts that element's sites, in the structure's order.", "The formation energy is relative to fcc Sr (ferromagnetic in r²SCAN, unlike the real metal; the moments lower that metal by about 8 meV per Sr atom), hcp Zn and α-Ga.", "Our list of phases has no other structure of this formula, so none was compared."], "structure": {"cell": {"a": 11.512, "b": 4.504, "c": 8.931, "beta": 104.56}, "sites": [["Sr", "2a", 0, 0, 0], ["Sr", "4i", 0.3337, 0, 0.3357], ["Zn", "4i", 0.0569, 0, 0.387], ["Zn", "4i", 0.2823, 0, 0.9445], ["Ga", "4i", 0.3928, 0, 0.7232]], "relaxed_in": "r²SCAN", "before_relaxation": {"source": "a calculated one from the Alexandria database", "space_group": "C2/m", "cell": {"a": 11.573, "b": 4.551, "c": 9.03, "beta": 105.45}, "sites": [["Sr", "2a", 0, 0, 0], ["Sr", "4i", 0.3343, 0, 0.3351], ["Zn", "4i", 0.0572, 0, 0.3888], ["Zn", "4i", 0.2823, 0, 0.9446], ["Ga", "4i", 0.3916, 0, 0.7228]]}}, "values": {"formation_energy_eV_per_atom": -0.36, "energy_above_hull_meV_per_atom": 6, "cohesive_energy_eV_per_atom": 2.24, "band_gap_eV": 0.0, "states_at_fermi_level_per_eV_per_atom": 0.58, "unenhanced_sommerfeld_coefficient_mJ_per_K2_per_mol_of_atoms": 1.38, "density_g_per_cm3": 4.92, "volume_Å3_per_atom": 24.9, "magnetic_order": "none", "dimensions_of_bonding": 3, "is_polar": false, "nearest_neighbours_Å": {"Zn–Ga": 2.58, "Sr–Zn": 3.31, "Sr–Ga": 3.32}, "neighbours": {"Sr1": "8 Zn (4 at 3.31, 2 at 3.35 and 2 at 3.41 Å) and 4 Ga at 3.34 Å", "Sr2": "4 Ga (1 at 3.32, 1 at 3.35 and 2 at 3.39 Å) and 8 Zn at 3.33 to 3.39 Å", "Zn1": "2 Ga at 2.58 Å, 1 Zn at 2.67 Å and 6 Sr (1 at 3.33, 3 at 3.35 and 2 at 3.36 Å)", "Zn2": "1 Ga at 2.61 Å, 2 Zn at 2.64 Å and 6 Sr at 3.31 to 3.41 Å", "Ga": "3 Zn (2 at 2.58 and 1 at 2.61 Å) and 6 Sr at 3.32 to 3.39 Å"}, "lowest_mixture_of_other_formulas": [{"formula": "Sr2Zn3Ga", "space_group": "Cm", "share_of_atoms": 0.667, "formation_energy_eV_per_atom": -0.337, "structure_is_by_analogy": true}, {"formula": "SrZnGa", "space_group": "Imm2", "share_of_atoms": 0.333, "formation_energy_eV_per_atom": -0.426, "structure_is_from": "OQMD"}], "energy_above_that_mixture_meV_per_atom": 6}, "notes_on_the_results": {"notes": ["The relaxed crystal is itself among the listed phases, one from Alexandria.", "No lower state came from starting with parallel or opposed spins."]}, "run_times": {"relaxation_and_ground_state": ["The learned potential PET-MAD, first guess at the structure, which DFT may not use (9 atoms): 11 s on 4 vCPUs (Intel Xeon).", "r²SCAN single point, 4 runs (9 atoms): from 13 s (162 k-points, light settings) to 19 s (50 k-points, spin-polarised) on 4 vCPUs (AMD EPYC), summing to 59 s.", "r²SCAN single point, 9 runs: from 9 s (9 atoms, 162 k-points, spin-polarised, light settings) to 19 s (18 atoms, 96 k-points, spin-polarised, light settings) on 16 vCPUs (AMD EPYC), summing to 2.1 min.", "r²SCAN relaxation (9 atoms, 200 k-points, 7 steps): 17 s on 16 vCPUs (AMD EPYC).", "r²SCAN single point with band energies (9 atoms, 200 k-points, bands at 264 k-points): 12 s on 16 vCPUs (AMD EPYC).", "Together these used 46 vCPU-minutes."]}}